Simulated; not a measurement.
{"formula": "KAlSi3O8", "space_group": "P-1", "property": "large polarons", "method": {"name": "r²SCAN, by Fröhlich's model and Feynman's solution of it, from the band masses, the Born charges and the vibrations at Γ", "program": "dft", "known_error": "In our tests on six simple semiconductors and halides, the electrons' coupling lay within 20% of the value that follows from measurements in five (listed by Devreese, arXiv:cond-mat/0004497) and was half of it in CuCl (whose measured phonon we took from memory), and holes, edges of d or f bands and compounds of Pb, Bi or Po weren't tested."}, "notes": ["Masses are in electron masses, at the polar phonons' energy from each band edge, and α is the Fröhlich coupling. The model leaves out short-range forces, which can trap a carrier whatever its α.", "Here k is in the reciprocal vectors of the cell that is given.", "The remaining notes are on the crystal's structure and ground state.", "The gap in r²SCAN is typically 20 to 30% too narrow, by our tests."], "caution": "Some of these results are doubtful; see the notes after them.", "structure": {"cell": {"a": 7.244, "b": 7.635, "c": 7.938, "alpha": 113.02, "beta": 104.31, "gamma": 103.66}, "sites": [["K", "2i", 0.135, 0.2891, 0.2728], ["Al", "2i", 0.2171, 0.823, 0.1981], ["Si", "2i", 0.2325, 0.1901, 0.8303], ["Si", "2i", 0.3398, 0.5905, 0.8313], ["Si", "2i", 0.3507, 0.8196, 0.5912], ["O", "2i", 0.0174, 0.144, 0.8558], ["O", "2i", 0.2204, 0.6742, 0.9687], ["O", "2i", 0.241, 0.9744, 0.6901], ["O", "2i", 0.2511, 0.715, 0.3547], ["O", "2i", 0.2703, 0.3421, 0.7342], ["O", "2i", 0.2848, 0.6292, 0.6407], ["O", "2i", 0.4048, 0.069, 0.314], ["O", "2i", 0.4119, 0.3016, 0.0508]], "relaxed_in": "r²SCAN", "starting_structure": "a calculated one from the Materials Project"}, "values": {"electron_frohlich_coupling": 2.76, "electron_polaron_binding_meV": 177, "electron_polaron_mass_m_e": 0.89, "hole_frohlich_coupling": 10.1, "hole_polaron_binding_meV": null, "hole_polaron_mass_m_e": null, "mean_longitudinal_polar_phonon_meV": 62}, "ground_state": {"method": "r²SCAN", "program": "dft", "energy_above_hull_meV_per_atom": 0, "magnetic_order": "none"}, "notes_on_the_results": {"notes": ["ε∞ is 2.31 and ε₀ is 5.16, and 1/ε∞ − 1/ε₀, as a mean over directions, is 0.238. The longitudinal polar modes that screen most lie between 15 and 147 meV. One mean stands for them only roughly.", "Electrons, at Γ: the conductivity mass is 0.51, and α uses ⟨√m⟩² = 0.51. Summed over the polar modes, α is 2.76, and with a mean phonon of 62 meV the length √(ħ/2mω) is 11.1 Å. The polaron is bound by 177 meV, and its mass is 0.89.", "Holes, at the zone-boundary point k = (0.5, 0, −0.5): the conductivity mass is 5.0, and α uses ⟨√m⟩² = 6.8. Summed over the polar modes, α is 10.11, and with a mean phonon of 62 meV the length √(ħ/2mω) is 3.0 Å. The polaron is bound by 848 meV, and its mass is 2600. With the band's anisotropy, the coupling is taken to add to the polaron's mass as α = 13.63 would in a round band. By direction and band, the masses run from about 2.2 to 27 or more, so one mass stands for them only roughly. The polaron's binding and mass count as no value, since so strongly coupled a carrier may well trap itself and hop, which a large polaron's model doesn't describe."]}, "run_times": {"this_property": ["r²SCAN DFPT Γ-point phonons, permittivity and Born charges with their ground state (26 atoms, 36 k-points, further k-points of its own for the field's response): 65 s on 16 vCPUs (AMD EPYC).", "r²SCAN single point with band energies, 2 runs (26 atoms, 36 k-points, bands at 189 k-points): 18 to 23 s each on 16 vCPUs (AMD EPYC).", "Together these used 28 vCPU-minutes."]}}